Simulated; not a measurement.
{"film": "TiSi", "face": "TiSi(210)", "precursor": "TiI4", "co_reactants": ["SiH3CH3"], "about": "A calculated cycle of thermal atomic layer deposition (ALD), in growth on one face of the film itself, so it says nothing of nucleation on another material. Its values are calculated, and use a measurement only where they say so. The precursor and the process may never have been tried, and volatility wasn't calculated. * marks an adsorbed species, (g) a gas and (s) a solid. Formulas show which atoms are joined, and no multiple bonds.", "caveat": "In rev-vdW-DF2's tests of this slab with Cl, CO and an adatom, a finer k-mesh than the energies' moved an energy of adsorption by up to 0.005 eV (0.3%), a wider cell (where the site was the same) by 0.006 eV (0.4%), and more held layers by 0.03 eV (1.6%), where the percentages are of those energies' mean size.", "series": ["Thermal ALD on TiSi(210) with SiH3CH3, in which the metal's precursor changes", "Thermal ALD on TiSi(210) from TiI4, in which the co-reactant changes", "Thermal ALD from TiI4 and SiH3CH3, in which the film or its face changes"], "conditions": "TiI4 at 10 Pa for 2 s, then SiH3CH3 at 100 Pa for 10 s, each followed by 5 s in vacuum.", "method": {"slab": "The slab was cut from the crystal at rev-vdW-DF2's lattice (a = 6.520, b = 3.632, c = 4.994 Å), and is 8.2 Å thick, with its lowest 56% of atoms held and Si outermost. In rev-vdW-DF2 it had the lowest surface energy of 38 endings of 9 low-index faces that aren't polar, each in its smallest cell, at chemical potentials midway between those of the film's equilibria with its two neighbouring solids.", "dft": "Plane-wave PAW DFT in our DFT code. Each adsorbed fragment and each step was calculated alone on a slab about 11 to 14 Å wide. Learned potentials proposed poses and paths, and rev-vdW-DF2 gave the structures and the adsorbates' harmonic vibrations. r²SCAN+rVV10, optB88-vdW and RPBE are single points on those. optB88-vdW is close kin to rev-vdW-DF2, so their agreement shows little. RPBE has no dispersion, and can leave a molecule unbound on those structures, which acts as a false barrier to its landing, so its kinetics means little for bulky precursors.", "network": "The steps were listed by rule: the loss of each ligand, the scissions of small fragments, chosen transfers of H and of ligands, and the ways to volatile products. A step outside that list may be faster. A metal complex or silane that any of our cycles doses is taken only in the pose in which it lands, even where a step makes it on the face. Some have a form that is lower by 0.2 to about 2 eV, so such a step can be far too slow. No step here joins C* to C2*, which can matter. ", "rates": "Harmonic transition-state theory, on the adsorbates' own modes less a saddle's lowest, with those under 50 cm⁻¹ raised to that, and ideal gases with their full entropy. There's no tunnelling, and equivalent paths count once. Diffusion and a molecule's landing in its adsorbed state are assumed to have no barrier. An atom joins or leaves a solid, with no barrier, as a bare adatom. On a flat face a lone one usually lies well above the solid, so the last ligand may leave more easily at a real step or island. A metal atom can also do so with one of the face's O, as at a kink, and in a further run with one halogen. Either can give etching, which may or may not be real. Where DFT's layers of a compound film's own elements, or of Al or Zn, gather into islands, atoms also pass straight between those and the solids, which can speed etching as well as growth, though a step's values are a lone adatom's. Other atoms first have to leave theirs.", "simulation": "Our own mean-field rate equations, with 15 sites a nm² and nothing fitted to measurements, ran from the clean face for up to 100 cycles. Residues can go on building up for thousands, so even a growth that isn't marked as still changing may later fall, or stop. By-products never return, one with a metal, Si or B but no C or H leaves no faster than its vapour pressure in that functional allows (where it isn't also a reactant, and the calculated solids and 100 Pa of O2 can make it up; RPBE's is often many powers of ten above the others', and can give false etching), and the face keeps its structure. In a cycle, residues stay on top and block the face, and a solid that their chemical potentials favour is only noted. The precursor was also run by itself, on the steps that all its cycles on this face share, and once more with its metal's carbides, nitrides, oxides and phosphides free to grow and one atomic layer of the film within reach. Any carbon of its own can also become graphite, with no barrier, in a third such run, and in no other. In those three its own O, and its N except on a nitride, are crowded as its other fragments are. No other solid has a surface of its own, so the model can miss the growth of an oxide that ends a real window. The cycles ended sooner only where they repeated exactly, or were very slow to integrate. Any others are marked as still changing if their deposit varied by over 5% plus 0.005 atoms a nm² in the last 30, unless they swing. A swing's mean can depend on the time steps. The metal and each calculated compound of the film's two elements can grow, with no barrier to nucleation or to mixing, though a bare metal atom reaches a compound only through its pure solid, and one atomic layer of the earlier film can react in each cycle, or in the whole of a reactant's run by itself. Many windows rest on that depth. Si or B that nothing takes up stays adsorbed, so its dose limits itself by assumption. Bare foreign adatoms that are under 1e-20 a site name no solid, unless the face also holds islands of them, or bare carbon chains. A gas whose solids weren't calculated is assumed to have another halide's vapour pressure: TiI3 takes TiBr3's. In rev-vdW-DF2 at 300 °C, 37 pairs of one metal's like chlorides, bromides and iodides, of which at least one was under 100 Pa, differed by a mean 0.8 powers of ten (6% of the free energy of vaporisation), and Mo's and Rh's fluorides by up to 4.", "crowding": "A fragment's binding weakens as in DFT's layers of it, or of one with the same two or more atoms other than H, and steeply beyond the densest, which a small cell can make too sharp for a large ligand. Any other, and NH3, is raised by the layer's spreading pressure times its van der Waals footprint, and if it's volatile by at most its binding. Any attraction in DFT's layers is left out, unless single atoms gather into islands. A gas with a calculated vapour pressure counts as volatile above 1e-4 Pa, a sharp switch that can itself start or stop the growth. Only this cycle's own layers lend their curves, so another cycle on this face may crowd the same fragment differently. A molecule that may lie on top of the layer takes almost no room, so one that evaporates slowly can pile up past a layer. A metal complex's saddle is raised as its reactants are, and any other by the mean of its two sides. There are no hydrogen bonds between unlike species, so NH3 and H2O are hindered too much. In 5678 of our rev-vdW-DF2 calculations of a fragment or a saddle in a layer of another, made after this rule was chosen, the mean rise was 0.52 eV, and 0.80 eV by this rule, whose mean error was 0.50 eV (77% of the rises' mean size). 40% of those layers were of O, CO, Cl or F, and 75% on pure metals. A full layer can jam, since a step's products need their whole size in it, which can give a false lack of growth. Growth can be very sensitive to those sizes: making one residue 7% smaller cut one cycle's a hundredfold, and giving fragments that differ only in H their own sizes, in place of one, moved some onsets by over 200 K, in several functionals alike. The model also assumes that H crowds only H, that bare metal atoms crowd only each other, that a co-reactant's own O, N, halogen, Si, B, Al or Zn species crowd only each other (but for O beside a halide or oxide precursor), and that all the rest crowd each other. In DFT's layers those groups do crowd each other. The assumption stands in for a real layer's defects and for reactions on top of it, so the groups' amounts can add up to more than a real face holds. One further run has a single group."}, "checks_against_measurements": ["This model missed our pass mark against published processes (70% of each outcome right, and temperatures within 50 K, better than guessing their median and 75% in order). So did an earlier version, whose cases guided its changes. It ran at its own doses, on flat faces, and is fitted to no case, but wasn't built blind to any. Growth counted, self-limited or not, at any temperature that the paper tried, unless one foreign solid stayed favoured. The figures are rev-vdW-DF2's. Its new cases are too few for a pass. Of 6 processes that grew the metal, it grew it in 3, but all of those are just old cases with one more dose. In 6 that grew an oxide or a nitride, it grew no metal, but nothing else either. For 7 precursors, its temperatures of decomposition were a mean 219 K from the published ones (42% of the absolute temperature; +162 K with its sign), or 120 K (23%; +40 K) if their carbon can become graphite, against 85 K for guessing their median. Many of the published ones are only upper bounds, and one is disputed. On the old cases, which are no test of the changes, it grew the metal in 19 of the 24 that did (RPBE in 4, and rev-vdW-DF2 in 2 if every adsorbate crowds every other), and wrongly in 3 of the 11 that didn't. It was off by 78 K (16%; +58 K) in 18 lowest reported temperatures of growth, against 47 K for guessing, and by 267 K (50%; +255 K) in 8 of decomposition, or 126 K (24%; +37 K) with graphite, against 86 K. Temperatures outside 50 to 650 °C count as those ends, and without graphite 9 of the 15 precursors didn't decompose below 650 °C. Most of the processes that grew the metal burn the ligands of Ru, Rh or Ir, and none confirms the model's growth from a chloride, or of a silicide or an aluminide.", "The model also missed our pass mark on published processes for Co, Cu, Ni, Pt, W and four nitrides, with no silicide or aluminide among them. They were listed beforehand, but the model was then changed after runs on closely related cycles, and a few weren't calculated. In rev-vdW-DF2 it grew the metal in 13 of 15 that did (7 if every adsorbate crowds every other, and 4 in RPBE), though two of those were only a Cu precursor's own decomposition. The count stayed at 13 until more of nitrogen's steps were added, which made it 14, but that came after these results had been seen, so the gain is no test. It grew the metal in just 2 of 12 more that had been set aside as poorer tests. It grew a conducting nitride in 2 of 10 that did, and only from 450 °C. Of 28 that gave an oxide, another nitride or nothing, it wrongly grew the conductor in 11 (4 with that crowding), and nothing in 14. With O₂ or O₃ as the only co-reactant, all 12 processes of Co, Cu, Ni and W really gave oxides, but it gave the metal in 7. It was off by a mean 122 K (23% of the absolute temperature; +89 K with its sign) in 11 lowest reported temperatures of growth, most of all on the nitrides, against 79 K for guessing their median. In 11 temperatures of decomposition, many only bounds and none on Cu or Ni, it was off by 264 K (51%; +264 K), or 135 K (26%; +84 K) with graphite, against 66 K. Those figures count as 650 °C the 2 that didn't grow below that, and the 7 that didn't decompose (1 with graphite).", "Against the tabulated enthalpies of 26 whole reactions of 12 precursors (halides, carbonyls and RuO₄), for each molecule of precursor, the mean absolute error was 1.57 eV (47% of the mean size) in rev-vdW-DF2, 1.59 (47%) in r²SCAN+rVV10, 1.94 (57%) in optB88-vdW and 1.76 (52%) in RPBE. Every one was too far uphill in every method, so the methods' spread doesn't show this error. VASP repeated three of them in all but RPBE, and was a further 0.05 to 0.36 eV uphill (2% to 13% of the error). In rev-vdW-DF2, 93 differences between them of over 0.3 eV (5.1 on average) were 15% off, and 95% had the right sign. So rev-vdW-DF2 missed our pass mark (0.5 eV and 15%). For 3 that burn two precursors' ligands, the mean absolute error was 5.53 eV (8.9% of the mean size) in rev-vdW-DF2, 4.46 (7.1%) in r²SCAN+rVV10, 5.67 (9.1%) in optB88-vdW and 4.88 (7.8%) in RPBE. So rev-vdW-DF2 missed our pass mark (the same).", "Against 15 barriers of small molecules on Ru, Rh, Ir and NiAl, derived from measurements (three are those of functionals that match molecular beams, one of them RPBE), the mean absolute error was 0.41 eV (46% of the mean size) in rev-vdW-DF2, 0.50 (55%) in r²SCAN+rVV10, 0.35 (39%) in optB88-vdW and 0.16 (18%) in RPBE. On average rev-vdW-DF2 put the 7 from the gas 0.56 eV (77%) too low, the 5 splittings on the surface 0.29 eV (31%) too low and the 3 recombinations 0.28 eV (22%) too high. In rev-vdW-DF2, 29 differences between them of over 0.2 eV (0.87 on average) were 58% off, and 86% had the right sign. So rev-vdW-DF2 missed our pass mark (0.2 eV and 25%, with differences under 50% off and 85% right in sign). RPBE met it. Trends between faces are barely tested. No measured case had a halogen, a precursor or a large ligand, or was on Mo or a silicide.", "Against 9 binding energies of H, O and small molecules on Ru, Rh and Ir, derived from measurements, the mean absolute error was 0.33 eV (29% of the mean size) in rev-vdW-DF2, 0.49 (43%) in r²SCAN+rVV10, 0.33 (29%) in optB88-vdW and 0.29 (25%) in RPBE. In rev-vdW-DF2, all of them were too strong. RPBE's error is mostly that of NH₃ and two alkanes, which it binds too weakly or not at all. In rev-vdW-DF2, 7 differences between them of over 0.2 eV (0.61 on average) were 25% off, and 100% had the right sign. So rev-vdW-DF2 missed our pass mark (0.2 eV and 25%, with differences under 50% off and 85% right in sign). Trends between faces are barely tested. No measured case had a halogen, a precursor or a large ligand, or was on Mo or a compound."], "this_network": {"fragments": 48, "steps": {"with a saddle": 64, "with no saddle on their lowest proposed path": 6, "with an estimated top": 2, "dropped, since a fragment of theirs falls apart by itself": 2}, "layers": 11}, "how_steps_are_given": "Each functional's list is the reaction energy and the barrier (electronic, in eV), and log10 of the rate constant per second at 200, 300 and 400 °C. All are for the bare face, and count from reactants that lie apart, so crowding changes them. A rate is the constant times each reactant's coverage, and a landing's is for one site at its dose's pressure. The bonds and the prefactor are rev-vdW-DF2's, and the prefactor goes with the electronic barrier at 300 °C. The lists of fastest steps rank only scissions, chosen transfers and desorption, and not additions or most other reverse steps, which may be faster.", "cycle": {"simulation": "rev-vdW-DF2's at 400 °C", "outcome": "no growth of TiSi, with solid SiC favoured", "route": "A closed route for one unit of film, which doesn't run at any useful rate. It's pieced together from the commonest steps in any of that simulation's cycles, with a preference for taking up a co-reactant and for ordinary by-products.", "net": {"reaction": "TiI4(g) + 7/3 SiH3CH3(g) → TiSi(s) + 4/3 SiI3CH3(g) + 3 H2(g) + CH4(g)", "electronic energy, and free energy at 200, 300 and 400 °C with each gas at 1 bar, in eV": {"rev-vdW-DF2": [-0.44, -1.3, -1.46, -1.63], "r²SCAN+rVV10": [-0.38, -1.23, -1.39, -1.56], "optB88-vdW": [-0.09, -0.94, -1.1, -1.28], "RPBE": [0.01, -0.84, -1.0, -1.18]}, "agreement": "The functionals agree on the sign at 300 °C, where they differ by up to 0.46 eV, or 37% of its mean size.", "by_other_methods": {"about": "Enthalpy at 298 K, partly from measurement. The gases and the solid's free atoms are in each method, in Gaussians, with rev-vdW-DF2's vibrations. The atoms condense by their elements' measured enthalpies of sublimation (CRC Handbook, 2000), and a compound forms from its elements in rev-vdW-DF2. It has no spin–orbit coupling, whose lowering of a heavy atom would put deposition further downhill. No rate or simulation uses it. Against the tabulated enthalpies of 12 reductions of gaseous halides and oxides by H₂, the mean absolute error was 0.46 eV (20% of the mean size) in ωB97M-V, 0.55 (23%) in ωB97M(2) and 0.35 (15%) in CCSD(T). So ωB97M-V missed our pass mark (0.5 eV and 15%). On the 26 reactions by which the slabs' methods were checked, the mean absolute error was 0.72 eV (21% of the mean size) in ωB97M-V, 0.85 (25%) in ωB97M(2) and 0.32 (9.4%) in CCSD(T). On the 3 that burn ligands, the mean absolute error was 1.68 eV (2.7% of the mean size) in ωB97M-V, 1.68 (2.7%) in ωB97M(2) and 0.32 (2.1%) in CCSD(T) (on the 1 that gave a value). No scored case had Rh or Ir.", "enthalpy_at_25_°C_eV": {"CCSD(T)": -0.88, "ωB97M-V": -1.64, "ωB97M(2)": -0.67}}}, "doses": [{"dose": "TiI4", "sum": "TiI4(g) + Si* → TiSi(s) + 4 I*", "steps": [{"step": "TiI4(g) → TiI4*", "rev-vdW-DF2": [-3.12, 0.0, 3.5, 3.5, 3.5], "r²SCAN+rVV10": [-3.07, 0.0, 3.5, 3.5, 3.5], "optB88-vdW": [-3.03, 0.0, 3.5, 3.5, 3.5], "RPBE": [-1.05, 0.0, 3.5, 3.5, 3.5]}, {"step": "TiI4* → TiI3* + I*", "rev-vdW-DF2": [-0.17, 0.02, 12.2, 12.2, 12.3], "r²SCAN+rVV10": [-0.25, 0.02, 12.2, 12.2, 12.3], "optB88-vdW": [-0.19, 0.02, 12.2, 12.2, 12.3], "RPBE": [-0.34, 0.02, 12.2, 12.3, 12.3], "bonds_at_the_saddle": "Ti–I 3.19 Å", "log10_prefactor": 12.4}, {"step": "TiI3* → TiI2* + I*", "rev-vdW-DF2": [0.55, 0.55, 7.1, 8.0, 8.7], "r²SCAN+rVV10": [0.63, 0.63, 6.4, 7.4, 8.2], "optB88-vdW": [0.56, 0.56, 7.3, 8.3, 8.9], "RPBE": [0.46, 0.46, 8.2, 8.9, 9.4], "bonds_at_the_saddle": "Ti–I 4.61 Å", "log10_prefactor": 12.8}, {"step": "TiI2* → TiI* + I*", "rev-vdW-DF2": [0.98, 0.2, 2.4, 4.0], "r²SCAN+rVV10": [0.88, 1.14, 0.8, 2.9, 4.4], "optB88-vdW": [0.98, 1.18, 0.4, 2.6, 4.1], "RPBE": [0.99, 1.25, -0.4, 1.9, 3.6], "bonds_at_the_saddle": "Ti–I 4.50 Å", "log10_prefactor": 12.9}, {"step": "TiI* → Ti* + I*", "rev-vdW-DF2": [1.01, 1.01, 2.1, 3.8, 5.1], "r²SCAN+rVV10": [1.16, 1.16, 0.8, 2.8, 4.2], "optB88-vdW": [1.04, 1.04, 2.0, 3.8, 5.1], "RPBE": [1.16, 1.16, 0.7, 2.9, 4.4], "bonds_at_the_saddle": "Ti–I 5.02 Å", "log10_prefactor": 12.7}, {"step": "Ti* → Ti(s)", "reaction_energy_eV": {"rev-vdW-DF2": -1.12, "r²SCAN+rVV10": -0.99, "optB88-vdW": -1.12, "RPBE": -1.08}}, {"step": "Ti(s) + Si* → TiSi(s)", "reaction_energy_eV": {"rev-vdW-DF2": -1.76, "r²SCAN+rVV10": -1.96, "optB88-vdW": -1.72, "RPBE": -1.75}}]}, {"dose": "SiH3CH3", "sum": "7/3 SiH3CH3(g) + 4 I* → 4/3 SiI3CH3(g) + 3 H2(g) + CH4(g) + Si*", "steps": [{"step": "SiH3CH3(g) → SiH3CH3*", "times": "7/3", "rev-vdW-DF2": [-1.17, 0.0, 5.1, 5.0, 5.0], "r²SCAN+rVV10": [-1.23, 0.0, 5.1, 5.0, 5.0], "optB88-vdW": [-1.09, 0.0, 5.1, 5.0, 5.0], "RPBE": [-0.38, 0.0, 4.8, 4.3, 4.0]}, {"step": "SiH3CH3* → SiH2CH3* + H*", "times": "7/3", "rev-vdW-DF2": [-0.16, 0.26, 11.1, 11.5, 11.8], "r²SCAN+rVV10": [-0.18, 0.31, 10.6, 11.1, 11.4], "optB88-vdW": [-0.1, 0.28, 10.9, 11.3, 11.6], "RPBE": [-0.12, 0.3, 10.7, 11.2, 11.5], "bonds_at_the_saddle": "Si–H 2.15 Å", "log10_prefactor": 13.8}, {"step": "SiH2CH3* → SiHCH3* + H*", "times": "7/3", "rev-vdW-DF2": [0.13, 0.26, 11.1, 11.5, 11.8], "r²SCAN+rVV10": [0.16, 0.3, 10.6, 11.1, 11.4], "optB88-vdW": [0.15, 0.29, 10.7, 11.2, 11.5], "RPBE": [0.17, 0.28, 10.8, 11.3, 11.6], "bonds_at_the_saddle": "Si–H 2.00 Å", "log10_prefactor": 13.8}, {"step": "SiHCH3* → SiCH3* + H*", "times": "7/3", "rev-vdW-DF2": [0.36, 0.61, 7.9, 8.9, 9.6], "r²SCAN+rVV10": [0.44, 0.66, 7.4, 8.5, 9.3], "optB88-vdW": [0.4, 0.64, 7.6, 8.7, 9.4], "RPBE": [0.61, 0.64, 6.5, 7.6, 8.4], "bonds_at_the_saddle": "Si–H 2.11 Å", "log10_prefactor": 14.2}, {"step": "SiCH3* → CH3* + Si*", "rev-vdW-DF2": [0.26, 0.96, 3.7, 5.5, 6.7], "r²SCAN+rVV10": [0.27, 1.02, 3.1, 5.0, 6.3], "optB88-vdW": [0.32, 0.95, 3.9, 5.6, 6.8], "RPBE": [0.36, 0.92, 4.2, 5.9, 7.0], "bonds_at_the_saddle": "C–Si 2.72 Å", "log10_prefactor": 13.9}, {"step": "SiCH3* + I* → SiICH3*", "times": "4/3", "rev-vdW-DF2": [-0.13, 0.04, 12.4, 12.5, 12.6], "r²SCAN+rVV10": [-0.2, 0.0, 13.0, 13.0, 13.1], "optB88-vdW": [-0.18, 0.0, 13.0, 13.1, 13.1], "RPBE": [-0.38, 0.0, 13.0, 13.1, 13.1], "bonds_at_the_saddle": "Si–I 3.21 Å", "log10_prefactor": 12.9}, {"step": "SiICH3* + I* → SiI2CH3*", "times": "4/3", "rev-vdW-DF2": [-0.03, 0.03, 12.4, 12.5, 12.5], "r²SCAN+rVV10": [-0.02, 0.05, 12.2, 12.3, 12.3], "optB88-vdW": [-0.06, 0.0, 12.8, 12.8, 12.8], "RPBE": [-0.01, 0.05, 12.2, 12.3, 12.3], "bonds_at_the_saddle": "Si–I 3.19 Å", "log10_prefactor": 12.7}, {"step": "SiI2CH3* + I* → SiI3CH3*", "times": "4/3", "rev-vdW-DF2": [0.86, 0.88, 2.5, 4.2, 5.3], "r²SCAN+rVV10": [0.84, 0.85, 2.8, 4.4, 5.5], "optB88-vdW": [0.84, 0.84, 3.0, 4.6, 5.7], "RPBE": [0.82, 0.82, 3.4, 4.9, 6.0], "bonds_at_the_saddle": "Si–I 2.99 Å", "log10_prefactor": 11.9}, {"step": "SiI3CH3* → SiI3CH3(g)", "times": "4/3", "rev-vdW-DF2": [1.98, 1.98, -3.3, 0.2, 2.7], "r²SCAN+rVV10": [1.87, 1.87, -2.1, 1.2, 3.5], "optB88-vdW": [2.01, 2.01, -3.6, -0.1, 2.4], "RPBE": [0.32, 0.32, 13.0, 13.1, 13.1], "log10_prefactor": 17.7}, {"step": "CH3* + H* → CH4*", "rev-vdW-DF2": [-0.4, 0.74, 6.3, 7.7, 8.6], "r²SCAN+rVV10": [-0.43, 0.77, 5.9, 7.4, 8.4], "optB88-vdW": [-0.48, 0.7, 6.7, 8.0, 8.9], "RPBE": [-0.74, 0.55, 8.2, 9.3, 10.0], "bonds_at_the_saddle": "C–H 1.69 Å", "log10_prefactor": 14.1}, {"step": "CH4* → CH4(g)", "rev-vdW-DF2": [0.25, 0.25, 12.0, 12.2, 12.4], "r²SCAN+rVV10": [0.29, 0.29, 11.5, 11.9, 12.1], "optB88-vdW": [0.27, 0.27, 11.7, 12.1, 12.3], "RPBE": [-0.12, 0.0, 13.0, 13.1, 13.1], "log10_prefactor": 14.4}, {"step": "2 H* → H2*", "times": "3", "rev-vdW-DF2": [0.11, 0.74, 6.3, 7.6, 8.5], "r²SCAN+rVV10": [0.14, 0.79, 5.8, 7.2, 8.2], "optB88-vdW": [0.07, 0.74, 6.3, 7.6, 8.6], "RPBE": [-0.01, 0.69, 6.8, 8.0, 8.9], "bonds_at_the_saddle": "H–H 1.36 Å", "log10_prefactor": 14.1}, {"step": "H2* → H2(g)", "times": "3", "rev-vdW-DF2": [0.38, 0.38, 11.3, 11.9, 12.2], "r²SCAN+rVV10": [0.42, 0.42, 10.9, 11.5, 12.0], "optB88-vdW": [0.36, 0.36, 11.6, 12.1, 12.4], "RPBE": [0.17, 0.17, 13.0, 13.1, 13.1], "log10_prefactor": 15.2}]}]}, "competing_reactions": {"fastest_steps_of_each_reactant_and_ligand": {"TiI4*": [{"step": "TiI4* → TiI3* + I*", "values": "as above"}, {"step": "TiI4* + Si* → TiI3* + SiI*", "rev-vdW-DF2": [0.05, 0.21, 10.0, 10.4, 10.7], "r²SCAN+rVV10": [0.02, 0.29, 9.1, 9.7, 10.1], "optB88-vdW": [0.01, 0.22, 9.9, 10.3, 10.6], "RPBE": [-0.16, 0.34, 8.6, 9.3, 9.7], "bonds_at_the_saddle": "Ti–I 3.24 Å, I–Si 3.19 Å", "log10_prefactor": 12.3}, {"step": "TiI4* + SiH3* → TiI3* + SiH3I*", "rev-vdW-DF2": [-0.06, 0.41, 8.4, 9.2, 9.7], "r²SCAN+rVV10": [-0.15, 0.49, 7.5, 8.5, 9.1], "optB88-vdW": [-0.08, 0.37, 8.8, 9.5, 10.0], "RPBE": [-0.28, 0.57, 6.7, 7.8, 8.5], "bonds_at_the_saddle": "Ti–I 3.19 Å, I–Si 3.49 Å", "log10_prefactor": 12.8}, {"step": "TiI4* → TiI4(g)", "rev-vdW-DF2": [3.12, 3.12, -14.9, -9.2, -5.4], "r²SCAN+rVV10": [3.07, 3.07, -14.3, -8.8, -5.0], "optB88-vdW": [3.03, 3.03, -13.9, -8.4, -4.7], "RPBE": [1.05, 1.05, 7.2, 9.0, 10.2], "log10_prefactor": 18.2}], "SiH3CH3*": [{"step": "SiH3CH3* → SiH2CH3* + H*", "values": "as above"}, {"step": "SiH3CH3* → SiH3CH3(g)", "rev-vdW-DF2": [1.17, 1.17, 4.7, 6.8, 8.2], "r²SCAN+rVV10": [1.23, 1.23, 4.2, 6.3, 7.8], "optB88-vdW": [1.09, 1.09, 5.6, 7.5, 8.8], "RPBE": [0.38, 0.38, 13.0, 13.1, 13.1], "log10_prefactor": 17.1}, {"step": "SiH3CH3* → SiH3* + CH3*", "rev-vdW-DF2": [0.37, 1.14, 0.8, 2.8, 4.3], "r²SCAN+rVV10": [0.38, 1.21, 0.1, 2.3, 3.8], "optB88-vdW": [0.44, 1.2, 0.2, 2.4, 3.9], "RPBE": [0.62, 1.35, -1.4, 1.1, 2.8], "bonds_at_the_saddle": "C–Si 2.27 Å", "log10_prefactor": 12.9}]}, "the_precursor_alone": {"about": "One dose and purge of the precursor on the clean face at 400 °C, in rev-vdW-DF2's simulation.", "gases_given_off_less_taken_up_per_nm2": {"TiI4(g)": -1.9, "TiI3(g)": 0.73, "I2(g)": 0.0071}, "left_on_each_nm2": {"I*": 1.9, "TiI3*": 1.2, "Si*": 0.32}, "doubt": "For its gases to leave at 400 °C, the model's crowding has to weaken their binding: TiI3's by at least 1.2 eV. On a real face they may stay, or react in another way.", "one_of_its_routes": "TiI4(g) → TiI3* + I*", "steps": [{"step": "TiI4(g) → TiI4*", "values": "as above"}, {"step": "TiI4* → TiI3* + I*", "values": "as above"}]}, "by_thermodynamics": {"about": "Each reactant's most favourable overall reaction by itself or with the film, whatever its rate, among the calculated solids and this network's gases, by rev-vdW-DF2's free energy at 300 °C.", "TiI4": "none", "SiH3CH3": {"reaction": "3 TiSi(s) + SiH3CH3(g) → 2 TiSi2(s) + TiC(s) + 3 H2(g)", "electronic energy, and free energy at 200, 300 and 400 °C with each gas at 1 bar, in eV": {"rev-vdW-DF2": [-0.01, -1.32, -1.52, -1.72], "r²SCAN+rVV10": [0.28, -1.02, -1.22, -1.43], "optB88-vdW": [0.23, -1.08, -1.27, -1.48], "RPBE": [0.69, -0.61, -0.81, -1.02]}, "agreement": "The functionals agree on the sign at 300 °C, where they differ by up to 0.71 eV, or 59% of its mean size."}}, "decomposition_in_the_gas": {"method": "Single points in Gaussian bases in our DFT code, on PBE0-D3(BJ) structures, for the single steps that a search with the learned potential OrbMol-v2 found likeliest. Saddles have transition-state theory's rates, and bonds that break without one a ceiling, from rejoining at every collision. The rates are for 10 Pa of the vapour in 100 Pa of N2, and are forward ones alone, so less is lost where the products rejoin. Surfaces, chains and routes of several steps aren't counted, and can be far faster. Against 5 measured rates of silanes' and aluminium alkyls' eliminations at high pressure, the rates were off by a mean factor of 18.1 in ωB97M-V, 19.8 in PBE0-D3(BJ) and 86.0 in r²SCAN-D4. As free-energy barriers, in ωB97M-V, 8 differences between them of over 0.2 eV (0.68 on average) were 29% off, and 100% had the right sign. So ωB97M-V missed our pass mark (tenfold, with differences under 50% off and 85% right in sign). No transition metal's rate was checked, nor the slowing at low pressure. These rates aren't in the simulation.", "TiI4": {"fastest_at_400_°C": "TiI4 → TiI3 + I", "doubts": ["Some of these results are doubtful; see the notes after them."], "log10 of a ceiling on the calculated channels' forward rate per second at 200, 300 and 400 °C": {"ωB97M-V": [-5.8, -2.7, -0.6], "PBE0-D3(BJ)": [-9.5, -5.7, -3.1], "r²SCAN-D4": [-12.3, -7.9, -4.9], "ωB97M(2)": [-12.8, -8.3, -5.2], "CCSD(T)": [-11.4, -7.2, -4.3]}, "notes_on_the_results": {"doubts": ["ωB97M-V's energy of TiI4 → TiI3 + I is 59 kJ/mol below CCSD(T)'s 280 (both electronic), so the main value is unsure."]}}, "SiH3CH3": {"fastest_at_400_°C": "SiH3CH3 → SiHCH3 + H2", "doubts": ["This molecule is one of the check's. At 915 °C and high pressure, ωB97M-V's rate for single molecules is 1.8 times too slow."], "log10 of the calculated channels' forward rate per second at 200, 300 and 400 °C": {"ωB97M-V": [-14.1, -9.2, -5.7], "PBE0-D3(BJ)": [-12.9, -8.2, -4.9], "r²SCAN-D4": [-12.6, -7.9, -4.7], "ωB97M(2)": [-15.1, -10.0, -6.4], "CCSD(T)": [-14.6, -9.5, -6.0]}}}}, "simulated_growth": {"about": "Simulated every 25 °C. Growth is the metal's atoms a nm² in the last cycle, and counts from 0.15. It's unlimited, as in chemical vapour deposition, if it's over 30 or if a dose of the precursor by itself still deposits over a quarter as much after 200 to 1,900 s of it, on the shared steps, which lack any traps or routes that this cycle's add. That deposit may then still be changing, by tenfold or more. What one reactant deposits otherwise is named at about that share, and etching is a net loss of the metal. Such rates assume an endless supply of gas. Self-limited growth needn't be saturated, since the cycle may clear the residues that stop a reactant by itself. A window is where growth is self-limited, the metal's share of the deposit is within 9 at.% of the film's, the precursor doesn't go on depositing with its residues, and no foreign solid is named. One is named only if it's favoured at the end of every dose (in unlimited growth, of the precursor's), among the elements and the incomplete set of compounds, nearly all binary, that were calculated. The face also has to hold over one atom a nm² of each of its foreign elements, even if only in whole ligands, so a solid may be favoured within a window too. Of several, the one that gains most for each of its atoms is named, though another may be more stable. Where the cycles swing, and no solid passes that test in all of them, one that passes it in over half of them is named. All four functionals put every checked deposition from a halide, a carbonyl or RuO4 too far uphill, by about half of its enthalpy's mean size, so a lack of growth, or etching, may be false even where they agree.", "rev-vdW-DF2": {"outcomes": {"50 to 100 °C": "no growth of TiSi, with solid C favoured", "125 to 550 °C": "no growth of TiSi, with solid SiC favoured", "575 °C": "no growth of TiSi, with solid C favoured", "600 to 650 °C": "no growth of TiSi, with solid C favoured; a dose converts or removes nearly all of the main solid within reach, so the amounts may depend on that assumed depth"}, "°C": [100, 150, 200, 250, 300, 350, 400], "Ti in a cycle": [0, 0, 0, 0, 0, 0, 0], "Si in a cycle": [0, 0, 0, 0, 0, 0, 0], "Ti from the precursor alone": [0, 0, 0, 0, 0, 0, 0], "at_400_°C_where_the_cycles_give_no_growth": {"left_on_each_nm2": {"Si*": 15, "C2*": 4.1, "I*": 0.058}}}, "r²SCAN+rVV10": {"outcomes": {"50 to 125 °C": "no growth of TiSi, with solid C favoured", "150 to 600 °C": "no growth of TiSi, with solid SiC favoured", "625 to 650 °C": "no growth of TiSi, with solid C favoured; a dose converts or removes nearly all of the main solid within reach, so the amounts may depend on that assumed depth"}, "°C": [100, 150, 200, 250, 300, 350, 400], "Ti in a cycle": [0, 0, 0, 0, 0, 0, 0], "Si in a cycle": [0.015, 0, 0, 0, 0, 0, 0], "Ti from the precursor alone": [0, 0, 0, 0, 0, -0.0055, -0.042], "at_400_°C_where_the_cycles_give_no_growth": {"left_on_each_nm2": {"Si*": 15, "C2*": 4.1, "I*": 0.059}}}, "optB88-vdW": {"outcomes": {"50 to 100 °C": "no growth of TiSi, with solid C favoured", "125 to 375 °C": "no growth of TiSi, with solid SiC favoured", "400 to 475 °C": "no growth of TiSi, with solid C favoured", "500 to 625 °C": "no growth of TiSi, with solid C favoured; a dose converts or removes nearly all of the main solid within reach, so the amounts may depend on that assumed depth", "650 °C": "etching, with solid C favoured; a dose converts or removes nearly all of the main solid within reach, so the amounts may depend on that assumed depth"}, "°C": [100, 150, 200, 250, 300, 350, 400], "Ti in a cycle": [0, 0, 0, 0, 0, 0, 0], "Si in a cycle": [0, 0, 0, 0, 0, 0, 0], "Ti from the precursor alone": [0, 0, 0, 0, 0, 0, -0.0053], "where_the_layer_swings_from_cycle_to_cycle_so_that_the_last_ones'_mean_is_given": "350 °C", "at_400_°C_where_the_cycles_give_no_growth": {"left_on_each_nm2": {"Si*": 14, "C2*": 4.0, "I*": 0.055}}}, "RPBE": {"outcomes": {"50 to 100 °C": "no growth of TiSi, with solid C favoured", "125 to 150 °C": "no growth of TiSi, with solid SiC favoured", "175 to 375 °C": "no growth of TiSi", "400 °C": "no growth of TiSi; a dose converts or removes nearly all of the main solid within reach, so the amounts may depend on that assumed depth", "425 to 650 °C": "etching; a dose converts or removes nearly all of the main solid within reach, so the amounts may depend on that assumed depth"}, "°C": [100, 150, 200, 250, 300, 350, 400], "Ti in a cycle": [0, 0, 0, 0, 0, 0, 0], "Si in a cycle": [0, 0, 0, 0, 0, 0, 0], "Ti from the precursor alone": [0, 0, 0, 0, -0.0096, -0.053, "etches all within reach"], "still_changing_in_the_last_cycle": "75 to 100 °C", "at_400_°C_where_the_cycles_give_no_growth": {"left_on_each_nm2": {"Si*": 14}}}, "rev-vdW-DF2, if every adsorbate crowds every other": {"50 °C": "no growth of TiSi, with solid TiC favoured", "75 °C": "no growth of TiSi, with solid C favoured", "100 to 600 °C": "no growth of TiSi", "625 to 650 °C": "etching; a dose converts or removes nearly all of the main solid within reach, so the amounts may depend on that assumed depth"}, "rev-vdW-DF2, if a metal atom can join or leave the film with one halogen, as at a kink": {"50 to 100 °C": "no growth of TiSi, with solid C favoured", "125 to 525 °C": "no growth of TiSi, with solid SiC favoured", "550 to 575 °C": "no growth of TiSi, with solid C favoured", "600 to 650 °C": "etching, with solid C favoured; a dose converts or removes nearly all of the main solid within reach, so the amounts may depend on that assumed depth"}}, "one_simulated_cycle": {"about": "Cycle 100 of rev-vdW-DF2's simulation at 400 °C, on each nm². Only the largest amounts are given.", "doses": [{"dose": "TiI4", "gases_given_off_less_taken_up": {"TiI4(g)": -0.22, "TiI3(g)": 0.22, "I2(g)": 0.094, "I(g)": 0.018}, "left_after_its_purge": {"Si*": 15, "C2*": 4.1, "I*": 0.068}, "change_in_solids": {}}, {"dose": "SiH3CH3", "gases_given_off_less_taken_up": {}, "left_after_its_purge": {"Si*": 15, "C2*": 4.1, "I*": 0.058}, "change_in_solids": {}}]}, "simulated_window_up_to_400_°C": {"rev-vdW-DF2": "none", "r²SCAN+rVV10": "none", "optB88-vdW": "none", "RPBE": "none", "agreement": "No functional has one.", "rev-vdW-DF2, if every adsorbate crowds every other": "none", "rev-vdW-DF2, if a metal atom can join or leave the film with one halogen, as at a kink": "none"}}